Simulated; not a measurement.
{"subject": "Segregation of P in place of Cu to the coincidence interface of Al-terminated θ-CuAl2(001) with two sheets of graphene", "series": ["Guests in place of Cu at the coincidence interface of Al-terminated θ-CuAl2(001) with two sheets of graphene, in which the guest changes", "P in place of Cu at the interfaces of CuAl2 (θ phase), in which the other material or the faces that meet changes"], "method": "Plane-wave PAW r²SCAN+rVV10, at a cutoff of 450 eV, with no spin–orbit coupling, zero-point energy or entropy. The periodic cell has 170 sites and one guest for every 1.08 nm² of the interface, 8.5 Å from its images. Its size is fixed, and its second interface, whose atoms are held, is 13.3 Å away across the CuAl2. The learned potential PET-MAD proposed forms at the interface from 32 starts. r²SCAN+rVV10 relaxed 5 of those forms, mostly the likeliest to be lowest. The perfect crystal, in a cell of 96 sites, was searched likewise. Throughout, the perfect crystal included, the guest replaces one Cu atom. It may prefer another sort of site, which isn't compared here. A guest beside a vacancy wasn't tried, and a large one may lie lower there. Nor was it tried on the sites of the C or inside that, where it may lie lower. Relaxations ran to 0.015 eV/Å, looser than the program's default, on 5 k-points with a Gaussian smearing of 0.25 eV. Each energy is a single point on 27 k-points, at a smearing of 0.15 eV, with a search for lower electronic states, extrapolated to no smearing. In those the program solves a few k-points and interpolates to the rest, which isn't its default, and the search's trials take a coarser mesh. The other cells' meshes are about as dense. The other methods are such single points on r²SCAN+rVV10's lowest structures, scaled to their own volume of CuAl2: rev-vdW-DF2 (390 eV, lengths × 1.0121) and RPBE+D4 (390 eV, lengths × 0.9952). Neighbours are an element's atoms up to 1.25 times as far as its nearest. A Bader charge is left out where the program warned that the basins are ill-defined. A segregation energy is a form's energy less that of the guest's lowest form in the perfect crystal, so a negative one means that the interface binds it. Whether the guest would dissolve or precipitate isn't tested.", "known_errors": "In our tests on 6 cases at interfaces, twice the area moved the lowest segregation energy by 0.04 eV on average (8% of the mean size, and at most 0.11 eV), and the change in the work of separation by 0.07 eV on average (8% of the mean size, and at most 0.18 eV). Harder searches on other potentials found a form over 0.05 eV lower, in the bulk or at the interface, in none of 20 random cases, and on the faces in 4 of 20. None of those tests had a compound wire or SiO2. ", "lab_check": "Too few measurements could be compared to pass or fail our segregation energies at interfaces. Against the only one, a loosely measured enthalpy at Al's interface with Al₂O₃, r²SCAN bound the guest too weakly, by 57% of the measured size.", "clean_interface": {"method": "r²SCAN+rVV10", "surface_cells_of_wire_and_partner": [3, 20], "angle_between_their_shortest_lattice_vectors_deg": 15.0, "wire_strain_percent": 0, "partner_principal_strains_percent": [3.5, -0.4], "wire_thickness_A": 13.3, "partner_thickness_A": 6.5, "wire_atoms_in_a_full_layer": 18, "wire_atoms_added_at_the_interface": 0, "wires_outer_layers": [{"atoms": 12, "spacing_from_the_partners_first_layer_A": 3.49}, {"atoms": 6, "spacing_from_the_partners_first_layer_A": 4.45}], "pairs_across_the_interface": {"Al-C": {"shortest_A": 3.5}, "Cu-C": {"shortest_A": 4.48}}, "work_of_separation_J_m2": 0.35, "work_of_parting_one_layer_within_the_wire_J_m2": 2.4, "found_by": "learned potentials' searches over translations and the number of the wire's formula units, with the lowest forms relaxed in r²SCAN+rVV10. The orientation and termination were chosen, and the interface was kept sharp."}, "doubts": ["Some of these results are doubtful; see the notes after them."], "in_the_perfect_crystal": [{"form": "in place of Cu", "r²SCAN+rVV10": {"site_without_the_guest": {"neighbours": "2 Cu at a mean 2.39 Å and 8 Al at a mean 2.55 Å", "Voronoi_volume_A3": 12.0}, "guest_to_neighbours_A": {"Cu": [2.36, 2.37], "Al": [2.64, 2.64, 2.64, 2.64, 2.64, 2.64, 2.65, 2.65]}, "guest_Voronoi_volume_A3": 13.1, "largest_move_of_the_host_A": 0.1, "guest_Bader_charge_e": -2.16}}], "at_the_interface": [{"form": "off its site, 1.1 Å from the plane, with one Cu site left empty 1.6 Å away", "such_places_per_nm2": 1.86, "r²SCAN+rVV10": {"site_without_the_guest": {"neighbours": "1 Cu at a mean 2.47 Å and 8 Al at a mean 2.54 Å", "Voronoi_volume_A3": 13.6}, "guest_off_that_site_A": 1.55, "guest_to_neighbours_A": {"Al": [2.41, 2.42, 2.42, 2.43], "C": [3.08, 3.13, 3.49, 3.5, 3.58, 3.59]}, "guest_Voronoi_volume_A3": 18.5, "largest_move_of_the_host_A": 0.13, "segregation_energy_eV": -0.73}}], "lowest_form": {"segregation_energy_eV": {"r²SCAN+rVV10": -0.73, "rev-vdW-DF2": -0.63, "RPBE+D4": -0.51}, "agreement": "The methods agree on the sign. In r²SCAN+rVV10, rev-vdW-DF2 and RPBE+D4 the interface binds the guest. They span 0.22 eV, or 30% of the largest."}, "cohesion": {"method": "The cell is parted between its two materials by 13 Å of vacuum, with a dipole correction, and relaxed. The change in the work of separation is the guest's energy on the faces less that in its lowest form at the interface (Rice and Wang's measure), so a positive one strengthens it and a negative one embrittles it. This is ideal brittle parting, with no plasticity, and it matters only as far as the guest gathers there. r²SCAN+rVV10 relaxed 1 of the potential's forms on the faces. The two materials stay joined at the cell's second interface.", "lab_check": "This sort missed its lab check, of the sign of a guest's effect on adhesion. With the guest in the lowest form that counted on either face, r²SCAN (in some cases r²SCAN+rVV10) had the right sign in 12 of 13 cases where it lowers a measured adhesion, and in 6 of 11 where it raises one (3 of 11 before we found values on oxides' faces unsound, and stopped counting them). With the guest kept on the wire's face those were 9 of 13 and 9 of 11. Most of the measurements are loose, and a bare face can be far more reactive than a real one.", "doubts": ["Some of these results are doubtful; see the notes after them."], "with_the_guest_on_the_face_of_the_wire": {"form": "1.1 Å beyond the outermost plane of the face of CuAl2, with one Cu site left empty 2.1 Å away", "r²SCAN+rVV10": {"site_without_the_guest": {"neighbours": "1 Cu at a mean 2.45 Å and 8 Al at a mean 2.53 Å", "Voronoi_volume_A3": 13.6}, "guest_off_that_site_A": 2.11, "guest_to_neighbours_A": {"Al": [2.45, 2.45, 2.45, 2.46]}, "largest_move_of_the_host_A": 0.11, "change_in_work_function_eV": 0.26, "segregation_energy_eV": -1.11}, "change_in_work_of_separation_eV_per_guest": {"r²SCAN+rVV10": -0.38, "rev-vdW-DF2": -0.28, "RPBE+D4": -0.28}, "at_this_coverage": {"r²SCAN+rVV10": {"J_m2": -0.06, "percent_of_the_clean_work": -16.2}}, "agreement": "The methods agree on the sign. In r²SCAN+rVV10, rev-vdW-DF2 and RPBE+D4 it lowers the work of this parting, which may not be the easiest. They span 0.10 eV, or 26% of the largest."}, "with_the_guest_on_the_face_of_the_other_material": "No form there counted, so there's no value, though that parting may be the easier one.", "notes_on_the_results": {"doubts": ["In RPBE+D4, on the faces, the program questioned a state or an energy (dispersion_reference_change)."]}}, "structure": {"about": "The lowest form at the interface, relaxed in r²SCAN+rVV10, in Å, from the guest outwards. The interface is normal to z.", "cell": [[5.99, 5.99, 0.0], [-11.981, 5.99, 0.0], [-0.42, -0.42, 19.72]], "atoms": "P 0.00 0.00 0.00; Al -2.17 0.86 -0.61; Al 2.17 -0.87 -0.62; Al -0.90 -2.17 -0.61; Al 0.92 2.16 -0.61; C 0.43 0.40 3.02; C -0.57 -0.60 3.02; C 0.03 1.79 2.99; C 1.83 0.00 2.99; C -1.96 -0.20 2.99; C -0.17 -1.99 2.99; Al -0.93 2.03 -2.90; Al 0.95 -2.04 -2.90; Al -2.04 -0.95 -2.91; Al 2.04 0.95 -2.91; C -1.36 2.20 2.96; C 2.23 -1.39 2.96; C -2.37 1.20 2.96; Cu 0.00 0.00 -3.98; C 1.23 -2.40 2.96; Al -0.94 3.96 -0.62; Al 0.96 -3.97 -0.61; Al -3.99 -0.96 -0.61; Al 3.99 0.96 -0.61; C 1.03 2.80 2.96; C 2.83 1.00 2.96; C -2.96 -1.20 2.95; C -1.17 -3.00 2.95; Cu -2.97 2.96 -1.60; Cu 2.98 -2.96 -1.59; C 2.43 2.39 2.95; Cu 3.00 3.00 -1.60; C -2.56 -2.59 2.95; C -1.77 3.59 2.93; C 3.62 -1.80 2.93; Al -3.95 0.94 -2.92; Al 3.96 -0.94 -2.92; Al 0.96 3.97 -2.92; C -3.76 1.60 2.93; C 1.63 -3.79 2.93; C 4.22 0.60 2.94; C -4.36 -0.80 2.93; C -0.76 4.60 2.93; Al -5.06 2.07 -0.65; Al 5.08 -2.07 -0.65; C 4.63 -0.80 2.93; C -4.76 0.60 2.93; C 0.63 -4.79 2.93; Al 0.96 2.02 -5.24; Al -2.02 0.96 -5.25; Al -0.96 -2.03 -5.24; Al 2.02 -0.96 -5.25; Cu -2.99 3.00 -4.05; Cu 3.00 2.99 -4.05; Cu 3.01 -3.00 -4.05; C -3.16 4.00 2.93; C -4.16 2.99 2.93; C 4.03 -3.19 2.93; C 3.02 -4.19 2.93; Al -2.04 5.04 -2.89; Al 2.05 -5.04 -2.89; Al 5.04 2.02 -2.92; C 5.23 1.60 2.93; Cu -6.00 0.01 -1.63; Cu 6.00 0.00 -1.64; C -0.66 -0.66 6.28; C -1.06 0.74 6.23; C 0.74 -1.06 6.24; C -5.36 -1.80 2.94; Al -3.90 5.04 -0.65; Al 3.89 -5.06 -0.66; Cu 0.00 -0.01 -6.42; C -0.06 1.74 6.20; C 1.74 -0.06 6.21; C 1.33 1.33 6.22; Al -3.93 -0.95 -5.25; Al 3.95 0.94 -5.25; Al 0.97 -3.94 -5.26; Al -0.95 3.95 -5.25; C -1.66 -1.67 6.22; C -2.45 1.13 6.22; C 1.14 -2.46 6.22; C 6.02 -1.20 2.93; C -6.16 1.00 2.93; C -0.46 3.13 6.20; C 3.13 -0.46 6.20; C -1.25 -3.06 6.20; Al -5.04 3.94 -2.91; C -3.05 -1.26 6.21; C -3.56 5.39 2.93; C 2.34 2.33 6.28; C 0.14 -3.46 6.20; C -3.45 0.14 6.20; C -5.56 3.40 2.93; Cu -6.00 0.02 -4.08; Cu 6.02 -0.01 -4.09; C -2.85 2.53 6.27; C 2.54 -2.86 6.28; C -1.85 3.54 6.22; C 3.54 -1.85 6.22; C 4.13 0.54 6.22; C 3.74 1.93 6.23; Al -5.02 2.04 -5.27; C -6.56 2.39 2.93; Al 5.04 -2.04 -5.27; C 7.02 -0.20 2.92; Cu 2.99 2.98 -6.44; Cu -2.98 3.00 -6.45; Cu 3.00 -2.99 -6.45; C -7.16 0.00 2.93; C -4.05 -2.26 6.24; Al -6.93 2.05 -2.90; C -4.84 0.54 6.22; C 0.55 -4.85 6.22; Al 2.03 0.93 -7.62; Al 0.95 -2.05 -7.62; Al -0.94 2.04 -7.62; Al -2.05 -0.96 -7.62; C -4.25 2.94 6.25; C 2.94 -4.26 6.26; C 4.93 -2.26 6.21; C -2.26 4.93 6.21; Al -3.94 5.02 -5.28; Al 3.96 -5.02 -5.27; C 5.53 0.14 6.27; C -5.26 1.93 6.21; C 1.94 -5.26 6.21; C -5.45 -1.86 6.22; Cu -0.49 -0.50 8.53; C -5.85 -0.47 6.28; Al 0.94 3.93 -7.62; Al -3.92 0.95 -7.63; Al 3.95 -0.94 -7.63; C 5.94 -1.26 6.25; Cu -5.97 0.00 -6.45; Cu 6.00 0.01 -6.45; Cu -0.02 -0.03 -8.82; C -4.65 4.33 6.21; C -3.65 5.33 6.20; C -8.55 0.40 2.93; Cu 2.50 2.50 8.53; Al 2.07 -5.03 -7.63; Al -2.04 5.05 -7.63; Al 5.04 2.06 -7.63; C -6.65 2.33 6.20; Cu -3.36 2.61 8.51; Cu 2.62 -3.37 8.51; C -7.25 -0.06 6.26; Cu 2.97 2.97 -8.83; Cu -2.98 3.01 -8.84; Cu 3.02 -2.98 -8.84; Al 0.49 1.58 9.78; C -7.64 1.34 6.22; Al -5.03 3.96 -7.64; Al 1.60 -1.37 9.77; Al -2.48 0.53 9.77; Al -1.41 -2.51 9.78; Cu 5.61 -0.37 8.51; Al 3.52 0.51 9.77; Al -1.34 3.55 9.77; Al -6.92 2.06 -7.62; Cu -6.36 -0.38 8.51; Cu -5.97 0.01 -8.84; Cu 6.01 0.02 -8.84; Al 0.56 -4.34 9.77; Al -4.36 -1.40 9.77; Al 4.65 -2.44 9.77; Al -5.43 1.65 9.77; Al -4.33 4.65 9.77; Al -8.42 0.56 9.76"}, "notes_on_the_results": {"doubts": ["In RPBE+D4, at the interface, the program questioned a state or an energy (dispersion_reference_change)."]}, "run_times": ["r²SCAN+rVV10 stresses of the perfect crystal, for its lattice, in the DFT code (6 atoms): 122 s on 16 vCPUs (AMD EPYC).", "relaxations with the learned potential PET-MAD, which propose the guest's sites, 3 runs (96 to 170 atoms): 65 to 393 s each on 16 vCPUs (AMD EPYC, Intel Xeon).", "r²SCAN+rVV10 relaxation, 18 runs (96 to 170 atoms): 65 to 3,036 s each on 8 vCPUs (AMD EPYC, Intel Xeon).", "r²SCAN+rVV10 single point, with a search for lower electronic states, in the DFT code, 2 runs (96 atoms): 404 to 414 s each on 8 vCPUs (AMD EPYC, Intel Xeon).", "rev-vdW-DF2 stresses of the perfect crystal, for its lattice, in the DFT code (6 atoms): 88 s on 16 vCPUs (AMD EPYC).", "rev-vdW-DF2 single point, with a search for lower electronic states, in the DFT code, 2 runs (96 atoms): 165 to 460 s each on 8 vCPUs (AMD EPYC, Intel Xeon).", "RPBE+D4 stresses of the perfect crystal, for its lattice, in the DFT code (6 atoms): 64 s on 16 vCPUs (AMD EPYC).", "RPBE+D4 single point, with a search for lower electronic states, in the DFT code, 2 runs (96 atoms): 202 to 210 s each on 8 vCPUs (AMD EPYC).", "r²SCAN+rVV10 single point, with a search for lower electronic states, in the DFT code, 2 runs (170 atoms): 30 to 40 s each on one H200.", "r²SCAN+rVV10 single point, with a search for lower electronic states, in the DFT code, 2 runs (170 atoms): 41 to 47 s each on one H100.", "rev-vdW-DF2 single point, with a search for lower electronic states, in the DFT code, 2 runs (170 atoms): 25 s each on one H100.", "rev-vdW-DF2 single point, with a search for lower electronic states, in the DFT code, 2 runs (170 atoms): 19 to 22 s each on one H200.", "RPBE+D4 single point, with a search for lower electronic states, in the DFT code, 2 runs (170 atoms): 19 to 26 s each on one H100.", "RPBE+D4 single point, with a search for lower electronic states, in the DFT code, 2 runs (170 atoms): 18 to 20 s each on one H200."]}